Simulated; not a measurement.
{"conductor": "TiSi2 (C54)", "space_group": "Fddd", "grain_boundary": "asymmetric 96° boundary (1 1 -3)/(-1 2 0)", "series": ["Asymmetric high-angle grain boundaries in TiSi2 (C54)"], "method_of_the_energies": "Plane-wave PAW DFT in our DFT code, at 0 K, without vibrations or spin–orbit coupling. The periodic cell has 252 atoms, and two boundaries about 17 Å apart, which an inversion makes alike. r²SCAN relaxed its atoms (to 0.015 eV/Å, on a coarser mesh, and without the program's test for saddles) and its third vector. The energies are single points on a mesh of 20 k-points in the whole zone, in a single layer along the normal, with a Gaussian smearing of 0.15 eV extrapolated to none, and with the search for lower electronic states on. Those in PBEsol and RPBE are on r²SCAN's structures, scaled evenly to each method's own bulk volume. The plane waves fade out smoothly around 450 eV in r²SCAN, 450 eV in PBEsol and 450 eV in RPBE. The boundary's energy is the excess over the perfect crystal, strained as each grain is, on the same k-points in the plane, so that much of their error cancels.", "method_of_the_resistance": "Landauer transmission at zero bias between two semi-infinite perfect crystals, from plane-wave PAW DFT in our DFT code, in r²SCAN, PBEsol and LAK (the meta-GGA of Lebeda, Aschebrock and Kümmel), all on one structure. The junction's potential comes from a slab of 356 atoms, with about 15 Å or more of each crystal, k-points that span 38 Å or more, a Gaussian smearing of 0.1 eV and no search for lower electronic states. Each crystal's potential comes from a bulk run of its own. The plane waves fade out smoothly around 360 eV in r²SCAN, 330 eV in PBEsol and 570 eV in LAK. The conductance per area, G, is averaged over the electrons' energies at 300 K, with the atoms at rest, and is summed over 50 inequivalent k-points in r²SCAN, on a fixed mesh of 12×8. With G₁ and G₂ the perfect crystals' ballistic conductances, the specific resistance is 1/G − (1/G₁ + 1/G₂)/2, a formula that takes the arriving electrons' directions to be randomised. 1 fΩ m² is 10⁻¹⁵ Ω m². The junction is one boundary of the periodic cell, cut midway to the next on each side, and not relaxed again. The program's second, refined self-consistent run was left out.", "structure_found_by": "Learned potentials only proposed the structures. 4 independent searches, and one more from their best, made 13,646 trials on the learned PET-MAD-XS, many with annealing, that varied the grains' slide and the boundary's number of atoms, and exchanged unlike atoms, at the crystal's own composition. The learned PET-MAD ranked the best, and another learned potential annealed the lowest again. r²SCAN relaxed 23 candidates, and this is the lowest that ended soundly, as the relaxation's mesh ranked them. No larger repeat was tried, and the search kept the boundary to a layer about 10 Å thick.", "tests": "These tests began from our usual meshes, which have a single layer of k-points along the normal. We tested one randomly drawn high-angle boundary in each of nine conductors, in r²SCAN. Grains about 1.7 times as thick changed the energy by at most 3%. Outside MoSi2, they changed the resistance by 4% in Cu and by under 2% in the rest. In six, 18 Å of each crystal in place of 11, and a finer sum over k-points, each changed the resistance by under 1%. MoSi2's changed by 7% with a longer slab and by 2% with a finer sum. Searches twice as long, from other seeds, changed the energy by at most 1.9% for eight boundaries in elemental metals and eight in compounds, but two of their resistances by 5 and 9%. For one boundary each in CoAl, RhAl, IrAl, NiSi and NiSi2, 22 Å of each crystal in place of 15 changed the resistance by at most 0.4%, though a crystal's potential had strayed by up to 0.5 eV. On 15 ordered grain boundaries in 11 conductors, 25 Å of each crystal in the slab changed the resistance by at most 0.5%. As a second code, SIESTA with TBtrans repeated 21 of our smaller general boundaries and faults in PBEsol, on the same structures and by the same formula. Of those, 9 had guests, and all were drawn at random. Our DFT code's whole resistance differed from SIESTA's by a median 0.9%, and by at most 19%.", "lab_check": "We found no usable measurement of the resistance of a boundary or fault in such a compound. On elemental metals' clean boundaries this method missed its lab check, as in earlier studies, since real polycrystals resisted up to several times as much. These energies haven't been compared with measurements.", "geometry": {"chosen": "At random, from the boundaries with unlike planes on the two sides that fit a small periodic cell, are turned by over 15° and lie over 10° from a symmetric one. It stands for a general boundary, but isn't a draw from a real film's.", "lower grain": {"plane": "(1 1 -3)", "along_x": "[-2 -1 -1]"}, "upper grain": {"plane": "(-1 2 0)", "along_x": "[-2 -1 -1]"}, "disorientation_deg": 96, "that_smallest_equivalent_rotation's_axis_from_the_boundary's_normal_deg": 90, "largest_strain_of_either_grain_in_the_plane_percent": 0.45, "r²SCAN_lattice_constants_A": [4.779, 8.228, 8.521]}, "doubts": ["Some of these results are doubtful; see the notes after them."], "energy_J_m2": {"r²SCAN": 1.43, "PBEsol": 1.59, "RPBE": 1.36}, "resistance": {"r²SCAN": {"specific_resistance_fOhm_m2": 2.33, "conductance_per_fOhm_m2": 0.2534, "perfect_crystal's_ballistic_conductance_per_fOhm_m2": {"lower grain": 0.597, "upper grain": 0.64}, "percent_of_channels_reflected": {"lower grain": 57.6, "upper grain": 60.4}, "percent_that_must_reflect_for_want_of_a_channel_at_the_same_wavevector_of_this_cell": {"lower grain": 5.0, "upper grain": 12.0}, "change_in_the_resistance_on_every_other_k_point_percent": 1.6}, "PBEsol": {"specific_resistance_fOhm_m2": 2.32, "conductance_per_fOhm_m2": 0.2534, "perfect_crystal's_ballistic_conductance_per_fOhm_m2": {"lower grain": 0.596, "upper grain": 0.637}, "percent_of_channels_reflected": {"lower grain": 57.5, "upper grain": 60.3}, "percent_that_must_reflect_for_want_of_a_channel_at_the_same_wavevector_of_this_cell": {"lower grain": 5.0, "upper grain": 12.0}, "change_in_the_resistance_on_every_other_k_point_percent": 1.8}, "LAK": {"specific_resistance_fOhm_m2": 2.29, "conductance_per_fOhm_m2": 0.2561, "perfect_crystal's_ballistic_conductance_per_fOhm_m2": {"lower grain": 0.601, "upper grain": 0.643}, "percent_of_channels_reflected": {"lower grain": 57.4, "upper grain": 60.2}, "percent_that_must_reflect_for_want_of_a_channel_at_the_same_wavevector_of_this_cell": {"lower grain": 6.0, "upper grain": 12.0}, "change_in_the_resistance_on_every_other_k_point_percent": 1.7}}, "its_range_across_methods_as_percent_of_their_mean": 1.4, "resistivity_that_one_such_boundary_across_a_line_every_10_nm_would_add_uOhm_cm": {"r²SCAN": 23.3, "PBEsol": 23.2, "LAK": 22.9}, "resistance_over_that_of_a_wall_that_scatters_every_electron_at_random": {"r²SCAN": 1.4, "PBEsol": 1.4, "LAK": 1.4}, "copper_by_the_same_methods": {"of": "the mean of six asymmetric high-angle grain boundaries", "specific_resistance_fOhm_m2": {"r²SCAN": 0.185, "PBEsol": 0.184, "LAK": 0.19}, "this_one's_over_that": {"r²SCAN": 13, "PBEsol": 13, "LAK": 12}}, "another_form_of_this_boundary": {"about": "In r²SCAN, the highest form on which one of the searches ended, as the relaxation's mesh ranked them.", "energy_J_m2": 1.49, "specific_resistance_fOhm_m2": 2.32}, "the_boundary": {"about": "In r²SCAN, against the perfect crystal with as many atoms. An atom is disturbed if its dozen or so nearest neighbours lie, as a root mean square, over 0.25 Å from their places on either side, where one of the wrong element counts as missing.", "repeat's_area_A2": 107.4, "excess_volume_A3_per_A2": 0.3, "disturbed_atoms_per_nm2": 47.5, "thickness_of_their_layer_A": 7.0, "change_in_pairs_within_2.99_A_per_nm2": {"Si–Si": -5.1, "Si–Ti": -15.8, "Ti–Ti": 0.9}, "shortest_distances_A": {"Si–Si": {"here": 2.32, "in_the_bulk": 2.52}, "Si–Ti": {"here": 2.44, "in_the_bulk": 2.55}, "Ti–Ti": {"here": 2.83, "in_the_bulk": 3.19}}, "roomiest_hole's_distance_to_its_atoms_A": {"here": 2.2, "in_the_bulk": 1.74}}, "structure": {"repeat_in_the_plane_A": [[7.6103, 0.0, 0.0], [-2.051, 14.1141, 0.0]], "lower_crystal": {"fills_the_heights_below_A": 0.0, "vectors_A": [[-0.6837, 4.7047, 0.0], [-7.6103, 0.0, 0.0], [-3.7111, 1.8176, 2.3399]], "atoms_A": [["Ti", -1.867, 2.717, -0.292], ["Ti", 1.183, 1.987, 0.292], ["Si", 4.944, 0.213, 0.496], ["Si", 3.515, 2.334, 1.259], ["Si", 2.666, -0.213, -0.496], ["Si", -0.3, 4.188, 1.081]]}, "atoms_between_A": [["Ti", 1.181, 1.99, 0.291], ["Ti", 0.497, 6.694, 0.292], ["Ti", -0.179, 11.403, 0.318], ["Si", 4.256, 4.92, 0.483], ["Si", 4.942, 0.204, 0.5], ["Si", 3.582, 9.614, 0.52], ["Si", -0.301, 4.187, 1.036], ["Si", -1.673, 13.597, 1.081], ["Si", -0.98, 8.891, 1.106], ["Si", 3.512, 2.328, 1.242], ["Si", 2.841, 7.042, 1.256], ["Si", 2.158, 11.735, 1.262], ["Si", 6.558, 1.604, 1.814], ["Si", 5.881, 6.304, 1.84], ["Si", 5.202, 11.015, 1.855], ["Ti", 2.029, 4.532, 2.021], ["Ti", 0.655, 13.936, 2.043], ["Ti", 1.35, 9.238, 2.076], ["Ti", 5.064, 3.799, 2.618], ["Ti", 3.71, 13.21, 2.641], ["Ti", 4.397, 8.509, 2.661], ["Si", 0.539, 6.763, 2.825], ["Si", 1.234, 2.014, 2.855], ["Si", -0.139, 11.433, 2.867], ["Si", 3.597, 6.015, 3.435], ["Si", 4.253, 1.296, 3.444], ["Si", 2.901, 10.7, 3.447], ["Si", -0.212, 4.181, 3.5], ["Si", -1.569, 13.61, 3.583], ["Si", -0.856, 8.869, 3.621], ["Si", 2.88, 3.421, 4.135], ["Si", 1.489, 12.841, 4.161], ["Si", 2.185, 8.119, 4.247], ["Ti", 6.583, 1.63, 4.327], ["Ti", 5.949, 6.381, 4.396], ["Ti", 5.223, 11.032, 4.399], ["Ti", 1.366, 5.611, 4.901], ["Ti", 0.684, 10.343, 5.072], ["Ti", 2.016, 0.932, 5.133], ["Si", 3.709, 13.168, 5.189], ["Si", 5.149, 3.86, 5.195], ["Si", 4.424, 8.508, 5.217], ["Si", 0.567, 3.195, 5.597], ["Si", -0.749, 12.484, 5.624], ["Si", -0.011, 7.807, 5.795], ["Si", 3.728, 5.924, 5.942], ["Si", 4.49, 1.192, 5.959], ["Si", 3.019, 10.637, 6.061], ["Si", -0.757, 5.196, 6.41], ["Si", 7.243, 0.47, 6.412], ["Si", 6.046, 9.85, 6.506], ["Ti", 3.012, 3.476, 6.642], ["Ti", 1.59, 12.81, 6.691], ["Ti", 2.313, 8.048, 6.883], ["Ti", 6.166, 2.714, 7.318], ["Si", 1.56, 5.513, 7.334], ["Ti", 5.384, 7.344, 7.346], ["Ti", 4.77, 12.113, 7.435], ["Si", 1.124, 2.11, 7.647], ["Si", -0.513, 13.794, 7.741], ["Si", -0.193, 11.3, 7.799], ["Si", 4.143, 9.498, 7.909], ["Si", 0.055, 8.623, 8.157], ["Ti", 3.5, 1.269, 8.346], ["Si", 6.332, 0.457, 8.574], ["Si", 6.783, 4.975, 8.753], ["Ti", 1.972, 10.522, 8.808], ["Si", 4.456, 3.612, 8.97], ["Si", 2.602, 13.044, 9.039], ["Ti", 1.622, 3.968, 9.32], ["Si", 1.713, 6.65, 9.37], ["Si", -1.268, 12.445, 9.791], ["Si", 6.176, 7.19, 9.833], ["Si", 4.308, 11.01, 9.867], ["Si", 3.783, 5.616, 9.988], ["Ti", 0.881, 0.955, 10.024], ["Ti", 3.741, 8.142, 10.026], ["Si", 3.16, 0.001, 10.534], ["Ti", 5.404, 1.501, 10.737], ["Si", 3.007, 2.427, 10.741], ["Ti", 0.618, 8.462, 10.831], ["Si", 5.857, 9.39, 10.852], ["Si", 0.428, 11.017, 10.992], ["Si", 5.436, 4.025, 11.243], ["Si", 0.038, 2.995, 11.293], ["Ti", -0.007, 5.57, 11.393], ["Si", 2.634, 9.908, 11.48], ["Ti", 2.677, 12.458, 11.609], ["Si", 2.335, 4.571, 11.833], ["Si", 4.885, 14.086, 12.072], ["Si", 5.032, 11.636, 12.104], ["Si", 2.2, 7.031, 12.178], ["Ti", -0.381, 13.018, 12.316], ["Ti", 4.51, 6.011, 12.421], ["Si", 1.622, 1.45, 12.6], ["Si", 4.431, 8.537, 12.629], ["Si", -0.889, 7.461, 12.918], ["Si", 3.923, 0.414, 12.952], ["Ti", 3.846, 2.969, 13.157], ["Ti", -0.987, 10.028, 13.191], ["Si", 6.199, 1.993, 13.356], ["Si", 1.326, 9.027, 13.432], ["Si", 1.184, 11.535, 13.723], ["Si", 6.069, 4.484, 13.755], ["Ti", 0.786, 3.466, 13.915], ["Ti", 3.527, 10.524, 13.968], ["Si", 3.497, 13.054, 14.175], ["Si", 0.71, 6.003, 14.18], ["Si", 2.991, 4.974, 14.501], ["Si", 5.775, 12.022, 14.575], ["Ti", 0.122, 0.456, 14.69], ["Ti", 2.914, 7.516, 14.729], ["Si", 5.248, 6.526, 14.968], ["Si", 0.406, 13.574, 14.97], ["Si", 2.351, 1.962, 15.261], ["Si", 5.117, 9.007, 15.299], ["Ti", 4.692, 0.959, 15.478], ["Ti", -0.158, 7.996, 15.511], ["Si", 4.624, 3.501, 15.725], ["Si", -0.215, 10.532, 15.765], ["Si", 6.904, 2.457, 16.042], ["Si", 2.064, 9.509, 16.074], ["Ti", 1.987, 12.05, 16.265], ["Ti", 6.826, 5.0, 16.278], ["Si", 1.546, 3.995, 16.515], ["Si", 4.328, 11.046, 16.529]], "upper_crystal": {"fills_the_heights_above_A": 16.673, "vectors_A": [[2.7796, 7.057, 0.0], [-7.6103, 0.0, 0.0], [-3.7042, -2.5148, 1.5592]], "atoms_A": [["Ti", -1.072, 12.551, 17.064], ["Ti", 1.989, 12.05, 16.283], ["Si", 5.766, 12.027, 14.493], ["Si", 4.327, 11.052, 16.517], ["Si", 3.484, 13.062, 14.176], ["Si", 0.496, 11.034, 18.389]]}}, "notes_on_the_results": {"doubts": ["Fewer than two of the independent searches ended on a form that r²SCAN puts within 0.03 J/m² of this one, so a lower one may well exist."]}, "run_times": ["r²SCAN relaxation of the bulk, in our DFT code (6 atoms): 46 s on 16 vCPUs (AMD EPYC).", "r²SCAN relaxation of the two strained crystals, in our DFT code (6 atoms): 34 s on one H100.", "search for the boundary's low forms, on the learned potentials PET-MAD-XS and PET-MAD, 5 runs: 5,639 to 5,656 s each on 32 vCPUs (AMD EPYC, Intel Xeon).", "anneals by molecular dynamics, and relaxations with a learned potential, and not DFT, 3 runs (234 to 252 atoms): 363 to 394 s each on one shared H100.", "r²SCAN relaxation of a form of the boundary, in our DFT code, 10 runs (234 to 252 atoms): 11 to 17 s each on one H100.", "r²SCAN single points of the grains' perfect crystals, in our DFT code (6 atoms): 14 s on 16 vCPUs (Intel Xeon 6975P-C).", "r²SCAN relaxation of a form of the boundary, in our DFT code, 13 runs (246 to 252 atoms): 119 to 1,454 s each on 16 vCPUs (AMD EPYC, AMD EPYC 9R45, Intel Xeon, Intel Xeon 6975P-C).", "r²SCAN single point of the bicrystal, in our DFT code, 2 runs (252 atoms): 50 s each on one H100.", "r²SCAN single points of the grains' perfect crystals, in our DFT code (6 atoms): 23 s on one H100.", "PBEsol relaxation of the bulk, in our DFT code (6 atoms): 30 s on 16 vCPUs (AMD EPYC).", "PBEsol single point of the bicrystal, in our DFT code (252 atoms): 24 s on one H100.", "PBEsol single points of the grains' perfect crystals, in our DFT code (6 atoms): 68 s on 16 vCPUs (Intel Xeon 6975P-C).", "RPBE relaxation of the bulk, in our DFT code (6 atoms): 29 s on 16 vCPUs (AMD EPYC).", "RPBE single point of the bicrystal, in our DFT code (252 atoms): 34 s on one H100.", "RPBE single points of the grains' perfect crystals, in our DFT code (6 atoms): 19 s on one H100.", "r²SCAN transmission in our DFT code, 2 runs (356 atoms): 132 to 135 s each on one H100.", "PBEsol transmission in our DFT code (356 atoms): 127 s on one H100.", "LAK transmission in our DFT code (356 atoms): 234 s on one H100."]}